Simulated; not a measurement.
{"formula": "BSe", "space_group": "R-3m", "property": "effective masses", "method": {"name": "r²SCAN+rVV10 without spin–orbit coupling or phonons, as the bare bands' conductivity masses, averaged over each edge's carriers at 300 K", "program": "The DFT code and BoltzTraP2 26.3.1", "known_error": "In our tests against HSE06 with spin–orbit coupling, r²SCAN's mean masses were 8% off for the electrons of 12 semiconductors and 13% off for the holes of nine, which were mostly too light."}, "notes": ["A carrier's mass is the harmonic mean over directions.", "The distance to the next band is the least at one k-point, among the states within 0.1 eV of the edge.", "Coordinates of k are in the reciprocal axes of the conventional cell.", "The remaining notes are on the crystal's structure and ground state.", "The gap in r²SCAN+rVV10 is typically 20 to 30% too narrow, by our tests."], "values": {"electron_mass_mₑ": 0.35, "electron_masses_by_direction_mₑ": {"in the ab plane": 0.31, "along c": 0.47}, "electron_density_of_states_mass_mₑ": 1.4, "effective_density_of_conduction_states_at_300_K_per_cm3": 4.3e+19, "conduction_bottom_at": "near k = (0, 0.31, 0.48)", "distance_to_the_next_conduction_band_eV": 0.67, "hole_mass_mₑ": 0.55, "hole_masses_by_direction_mₑ": {"in the ab plane": 1.3, "along c": 0.25}, "hole_density_of_states_mass_mₑ": 0.77, "effective_density_of_valence_states_at_300_K_per_cm3": 1.7e+19, "valence_top_at": "zone-boundary point k = (0, 0, 1.5)", "distance_to_the_next_valence_band_eV": 0.99}, "structure": {"cell": {"a": 3.255, "c": 21.233}, "sites": [["B", "6c", 0, 0, 0.0396], ["Se", "6c", 0, 0, 0.2504]], "relaxed_in": "r²SCAN+rVV10", "starting_structure": "a calculated one from the Open Quantum Materials Database"}, "ground_state": {"method": "r²SCAN+rVV10", "program": "dft", "energy_above_hull_meV_per_atom": 12, "magnetic_order": "none"}, "notes_on_the_results": {"notes": ["The remaining notes are on the crystal's structure and ground state.", "The crystal lies 12 meV per atom above another structure of this formula, one from our own calculations in space group C2/m."]}, "run_times": {"this_property": ["r²SCAN+rVV10 single point with band energies, 6 runs (4 atoms, 196 k-points): from 4 s (bands at 1 k-point) to 7 s (bands at 320 k-points) on 4 vCPUs (AMD EPYC), summing to 35 s.", "BoltzTraP2, band interpolation and Boltzmann transport (4 atoms, 3 bands, 579 irreducible k-points): 8 s on 4 vCPUs (AMD EPYC).", "Together these used 2.9 vCPU-minutes."]}}